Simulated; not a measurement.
{"material": "amorphous Fe₆₈Si₁₈B₁₄", "nominal_atomic_percent": {"B": 14.0, "Fe": 68.0, "Si": 18.0}, "how_its_cells_were_made": "The learned potential PET-OMat-S 1.0 cooled 4 melts of about 100 atoms (starting temperature 2500 to 2700 K) at 68 to 74 K/ps, with its pressure corrected to DFT's, to 45% of their starting temperature, and then to 300 K in a few ps. VASP, in r²SCAN at one k-point, with collinear spin from a ferromagnetic start, then relaxed each glass's atoms and volume at 0 K. So fast a quench leaves more disorder than a real glass has, and the composition may really crystallise or unmix.", "cell": "Number 4 of 4. One cell's values scatter about the glass's.", "atoms_in_the_cell": {"B": 14, "Fe": 68, "Si": 18}, "structure": {"method": "A learned potential's quench, relaxed in r²SCAN by VASP.", "cubic_cell_side_angstrom": 10.291, "positions_angstrom": {"B": [[5.08, 4.69, 10.08], [3.04, 1.15, 9.19], [0.15, 0.28, 0.26], [0.8, 1.69, 1.13], [6.11, 8.92, 9.95], [2.08, 7.4, 10.13], [7.55, 8.55, 7.04], [0.7, 8.12, 2.44], [3.55, 9.9, 1.22], [1.92, 0.7, 3.83], [8.93, 9.75, 0.53], [2.47, 8.43, 6.26], [6.56, 0.45, 9.09], [10.02, 0.47, 6.28]], "Fe": [[0.97, 2.3, 2.99], [10.2, 0.2, 4.21], [5.06, 1.08, 4.66], [7.67, 7.9, 0.92], [7.71, 4.04, 6.38], [6.19, 7.57, 5.63], [2.58, 8.13, 1.67], [3.33, 2.32, 3.54], [1.83, 6.38, 3.4], [0.46, 8.9, 6.27], [6.15, 3.24, 3.88], [5.2, 8.45, 1.48], [5.76, 2.36, 10.06], [4.38, 9.06, 5.57], [9.17, 5.34, 7.72], [8.3, 9.32, 5.12], [3.24, 9.78, 7.81], [7.95, 9.04, 9.15], [5.05, 3.8, 1.75], [3.52, 3.22, 9.12], [9.58, 6.63, 2.22], [7.7, 7.34, 3.52], [9.6, 5.54, 4.5], [7.94, 4.83, 2.28], [3.96, 8.18, 9.71], [5.6, 6.06, 3.4], [3.42, 6.61, 5.32], [1.3, 10.14, 2.05], [1.07, 1.91, 9.47], [9.73, 3.33, 1.08], [8.98, 9.13, 2.56], [2.76, 0.42, 5.63], [5.86, 6.74, 9.46], [9.27, 1.09, 1.94], [1.0, 2.03, 5.41], [2.95, 1.74, 0.98], [1.97, 8.73, 4.26], [8.56, 1.4, 9.84], [6.44, 0.07, 6.22], [5.71, 8.91, 7.93], [1.73, 8.04, 8.23], [1.01, 6.46, 6.29], [0.76, 6.04, 8.98], [5.48, 4.18, 8.07], [3.84, 6.11, 1.37], [3.67, 3.04, 5.88], [7.03, 0.07, 1.03], [8.6, 7.02, 6.08], [0.1, 10.06, 8.48], [7.45, 0.93, 3.58], [9.89, 2.08, 7.54], [2.06, 9.79, 10.03], [8.41, 1.75, 5.67], [3.65, 10.06, 3.2], [7.23, 2.33, 8.07], [4.81, 1.31, 7.72], [6.15, 9.23, 3.58], [0.09, 8.24, 0.26], [2.48, 4.11, 1.99], [1.34, 3.99, 7.69], [3.28, 5.72, 9.31], [1.19, 6.03, 1.04], [5.29, 5.01, 5.76], [4.67, 0.19, 9.95], [8.93, 3.05, 3.73], [7.3, 4.26, 10.15], [1.7, 4.31, 4.81], [5.18, 1.17, 2.07]], "Si": [[9.42, 3.61, 9.15], [3.24, 5.06, 7.05], [6.83, 6.07, 7.41], [3.88, 4.64, 3.8], [9.99, 3.87, 6.0], [2.22, 1.79, 7.43], [10.05, 7.8, 4.33], [4.07, 7.76, 3.47], [8.32, 0.29, 7.56], [9.6, 7.75, 8.05], [5.98, 2.6, 6.14], [4.04, 7.39, 7.42], [7.33, 2.52, 1.69], [7.33, 5.32, 4.6], [1.53, 4.06, 10.1], [8.96, 6.02, 10.24], [6.2, 5.96, 1.25], [0.33, 4.56, 2.79]]}}, "density": {"method": "The volume that VASP's r²SCAN gave after the learned potential's quench.", "known_error": "Against 31 measured amorphous metals it was 3% high on average, and its root-mean-square error in a change was 9%.", "g_per_cm3": 6.79}}